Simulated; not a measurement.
{"formula": "Sr2YbMoO6", "space_group": "P2_1/c", "property": "relaxed structure and formation energy", "method": {"name": "r²SCAN+U (U = 2.7 eV on Mo)", "program": "dft", "known_error": "On oxides and halides with a U in our tests, it missed measured formation enthalpies by 0.03 eV per atom and volumes by 1% on average."}, "notes": ["A learned potential took the relaxation's first steps, and DFT finished it. No distortion of lower symmetry was looked for, except any that an order of spins or orbitals brings, so the crystal may be unstable against one.", "The hull is built from a list of measured and predicted phases of these elements, in the same method. Most of those were relaxed by a learned potential and then loosely by DFT, which in a few left the potential's cell as it was.", "The energies of the metals with a U, and of O₂, F₂ and Cl₂, each have a shift that is fitted to measured formation enthalpies.", "A label such as O1 counts that element's sites, in the structure's order.", "The formation energy is relative to fcc Sr (ferromagnetic in r²SCAN, unlike the real metal; the moments lower that metal by about 8 meV per Sr atom), fcc Yb, Mo's fitted energy and O₂'s fitted energy.", "Our list of phases has no other structure of this formula, so none was compared.", "r²SCAN binds trivalent Yb too weakly, by about 0.6 eV for each Yb atom beyond its usual error, and divalent YbCl₂ by 0.4, in our tests against measurement. It also puts Yb's filled 4f levels too high, which narrows the gap of a compound of divalent Yb or closes it.", "Beside the open 4f shell of trivalent Ce, Eu or Yb, the gap in r²SCAN+U usually opens at the 4f levels, and was 4 to 8 times too narrow in our tests on five oxides.", "r²SCAN+U can choose the wrong magnetic order, or give one to a crystal that really has none."], "caution": "Some of these results are doubtful; see the notes after them.", "structure": {"cell": {"a": 5.761, "b": 5.788, "c": 9.974, "beta": 124.74}, "sites": [["Sr", "4e", 0.2569, 0.0343, 0.752], ["Yb", "2a", 0, 0, 0], ["Mo", "2d", 0.5, 0, 0.5], ["O", "4e", 0.1894, 0.0174, 0.2632], ["O", "4e", 0.2681, 0.694, 0.0354], ["O", "4e", 0.3421, 0.2229, 0.0401]], "relaxed_in": "r²SCAN+U (U = 2.7 eV on Mo)", "before_relaxation": {"source": "a calculated one from the Open Quantum Materials Database", "space_group": "P2_1/c", "cell": {"a": 5.739, "b": 5.829, "c": 9.942, "beta": 125.06}, "sites": [["Sr", "4e", 0.2596, 0.0446, 0.7493], ["Yb", "2a", 0, 0, 0], ["Mo", "2d", 0.5, 0, 0.5], ["O", "4e", 0.1853, 0.0244, 0.2704], ["O", "4e", 0.272, 0.6907, 0.0425], ["O", "4e", 0.3611, 0.228, 0.0473]]}}, "values": {"formation_energy_eV_per_atom": -2.996, "energy_above_hull_meV_per_atom": 0, "band_gap_eV": 0.24, "gap_is_direct": true, "least_direct_gap_eV": 0.24, "density_g_per_cm3": 6.56, "volume_Å3_per_atom": 13.67, "magnetic_order": "ferrimagnetic", "kind_of_order_is_decided_in_this_method": true, "net_moment_μB_per_formula_unit": 0.0, "dimensions_of_bonding": 3, "is_polar": false, "nearest_neighbours_Å": {"Mo–O": 1.93, "Yb–O": 2.19, "Sr–O": 2.51}, "neighbours": {"Sr": "10 O at 2.51 to 3.29 Å [2 more O at 3.42 to 3.49 Å]", "Yb": "6 O (2 at 2.19, 2 at 2.20 and 2 at 2.24 Å) [YbO₆ octahedron]", "Mo": "6 O (2 at 1.93 and 4 at 1.99 Å) [MoO₆ octahedron]", "O1": "1 Mo at 1.99 Å, 1 Yb at 2.20 Å and 4 Sr (2 at 2.51 to 2.64 and 2 at 3.23 to 3.29 Å)", "O2": "1 Mo at 1.93 Å, 1 Yb at 2.24 Å and 3 Sr (1 at 2.56, 1 at 2.80 and 1 at 2.89 Å)", "O3": "1 Mo at 1.99 Å, 1 Yb at 2.19 Å and 3 Sr (1 at 2.53, 1 at 2.80 and 1 at 2.84 Å)"}, "shortest_distances_of_other_pairs_Å": {"Sr–Mo": 3.38, "Sr–Yb": 3.4}, "lowest_mixture_of_other_formulas": [{"formula": "SrYb2O4", "space_group": "Pnma", "share_of_atoms": 0.35, "formation_energy_eV_per_atom": -3.432, "structure_is_from": "the Materials Project"}, {"formula": "Sr4Mo3O10", "space_group": "Pbca", "share_of_atoms": 0.283, "formation_energy_eV_per_atom": -2.695, "structure_is_by_analogy": true}, {"formula": "SrMoO4", "space_group": "I4_1/a", "share_of_atoms": 0.2, "formation_energy_eV_per_atom": -2.678, "structure_is_from": "the Materials Project"}, {"formula": "Sr3MoO6", "space_group": "P1", "share_of_atoms": 0.167, "formation_energy_eV_per_atom": -2.848, "structure_is_by_analogy": true}], "energy_above_that_mixture_meV_per_atom": -21}, "notes_on_the_results": {"notes": ["Through its 10 O, Sr shares faces with 2 Sr, 2 Yb and 2 Mo, edges with 4 Sr, 2 Yb and 2 Mo, and corners with 8 Sr. Through its 6 O, Yb shares faces with 4 Sr, edges with 4 Sr, and corners with 6 Mo. Through its 6 O, Mo shares faces with 4 Sr, edges with 4 Sr, and corners with 6 Yb.", "The relaxed crystal is itself among the listed phases, one built by analogy with a form of Sr₂ErMoO₆.", "Occupations of the d shells' natural orbitals, out of 1 for each spin, with U = 2.7 eV on Mo: Mo, majority 0.90, 0.41, 0.39, 0.36, 0.34 and minority 0.39, 0.38, 0.29 × 2, 0.24.", "The electrons with a U may settle in several states, and this is the lowest that a search found in this cell.", "The band gap is direct, at the zone-boundary point k = (0.5, 0, 0). Both edges of the gap belong to the spin of the negative moments. The conduction bands are as low at a point near k = (0.5, 0, −0.17), to within 0.01 eV. Here k is in the reciprocal axes of the conventional cell.", "Its bands and formation energy have no values with spin–orbit coupling, since the run with it ended with other moments than the run without, which may or may not be the coupling's doing. In r²SCAN+U their gaps are none with it and 0.24 eV without it, on their own k-mesh."]}, "run_times": {"relaxation_and_ground_state": ["r²SCAN+U single point, 5 runs (20 atoms): from 26 s (72 k-points, light settings) to 8.9 min (36 k-points, spin-polarised) on 4 vCPUs (AMD EPYC), summing to 22 min.", "r²SCAN+U single point, 24 runs (spin-polarised): from 53 s (20 atoms, 64 k-points, light settings) to 56 min (20 atoms, 192 k-points) on 16 vCPUs (AMD EPYC), summing to 3.2 h.", "r²SCAN+U single point (40 atoms, 96 k-points, spin-polarised): 21 min on 32 vCPUs (AMD EPYC).", "r²SCAN+U search for the lowest filling of the orbitals, 2 runs (20 atoms, 8 k-points, spin-polarised, light settings): 59 s to 1.9 min each on 4 vCPUs (AMD EPYC).", "r²SCAN+U relaxation, 6 runs: from 52 s (20 atoms, 150 k-points, 2 steps) to 21 min (40 atoms, 96 k-points, spin-polarised, 2 steps) on 16 vCPUs (AMD EPYC), summing to 51 min.", "r²SCAN+U relaxation, 2 runs (spin-polarised, 7 steps): 14 min (40 atoms, 32 k-points) and 15 min (20 atoms, 72 k-points) on 32 vCPUs (AMD EPYC).", "r²SCAN+U relaxation, with its SCF unconverged, 2 runs (spin-polarised): 2.9 min (20 atoms, 72 k-points) and 3.9 min (40 atoms, 32 k-points) on 16 vCPUs (AMD EPYC).", "r²SCAN+U single point, with its SCF unconverged (40 atoms, 96 k-points, spin-polarised): 20 min on 16 vCPUs (AMD EPYC).", "r²SCAN+U single point with band energies, 4 runs (20 atoms, spin-polarised): from 66 s (48 k-points, bands at 19 k-points) to 9.8 min (192 k-points, bands at 17 k-points) on 16 vCPUs (AMD EPYC), summing to 27 min.", "r²SCAN+U+SOC single point with band energies (20 atoms, 48 k-points, bands at 19 k-points): 22 min on 16 vCPUs (AMD EPYC).", "Together these used 112 vCPU-hours."]}}